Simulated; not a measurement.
{"formula": "SrBi2Ta2O9", "space_group": "Cmc2_1", "property": "dielectric response", "method": {"name": "r²SCAN perturbation theory, at 0 K", "program": "dft", "known_error": "In our tests of r²SCAN on salts of Pb or Bi, without spin–orbit coupling, the static permittivity was typically 17% from the measured one and up to 68% (12 crystals), and no electronic permittivity under 10 was compared with a measurement."}, "notes": ["r²SCAN can greatly overstate the polar distortion of a salt of Pb or Bi, and the frequencies and the static permittivity may then be well off.", "The indices and the reflectance, at normal incidence, hold well below the gap and above the vibrations, and the polarisability is by Clausius and Mossotti's relation. A single permittivity is a mean over directions, and the single index and the reflectance follow from the mean electronic permittivity. The principal indices are listed lowest first, and the birefringence is their spread.", "Tensors have x along a and y in the plane of a and b, and a Born tensor is that of the atom at its site's listed position, with a row for each direction of the field. An element's sites are numbered in the structure's order.", "The listed frequencies are harmonic, at Γ and transverse, with each degenerate set given once. Stability away from Γ wasn't calculated.", "The static permittivity is for a cell that keeps its shape, so it leaves out any part from a piezoelectric strain."], "values": {"static_permittivity": 75.5, "electronic_permittivity": 5.18, "ionic_permittivity": 70.3, "refractive_index": 2.28, "principal_refractive_indices": [2.25, 2.289, 2.29], "birefringence": 0.04, "reflectance_below_the_gap": 0.152, "electronic_polarisability_Å3_per_formula_unit": 27.0, "static_permittivity_tensor": [[85.9, 0, 0], [0, 65.7, 0], [0, 0, 74.7]], "electronic_permittivity_tensor": [[5.06, 0, 0], [0, 5.24, 0], [0, 0, 5.24]], "born_charges_e": [{"site": "Sr", "mean": 2.55, "tensor": [[2.59, 0, 0], [0, 2.56, 0], [0, -0.1, 2.5]]}, {"site": "Bi", "mean": 4.44, "tensor": [[3.87, -0.79, -0.48], [-0.49, 4.62, -0.27], [-0.07, -0.47, 4.83]]}, {"site": "Ta", "mean": 7.7, "tensor": [[7.67, 0.45, -0.32], [0.27, 7.86, 0.1], [-0.23, -0.26, 7.56]]}, {"site": "O1", "mean": -3.13, "tensor": [[-5.24, 0, 0], [0, -2.11, -0.03], [0, 0.02, -2.03]]}, {"site": "O2", "mean": -3.01, "tensor": [[-1.81, 0.11, 0.14], [0.09, -3.58, -1.83], [0.12, -1.91, -3.63]]}, {"site": "O3", "mean": -3.14, "tensor": [[-1.67, 0.03, 0.08], [-0.02, -3.99, -2.25], [-0.08, -2.28, -3.77]]}, {"site": "O4", "mean": -2.97, "tensor": [[-4.45, -1.07, 0.77], [-1.02, -2.18, -0.21], [0.39, -0.36, -2.28]]}, {"site": "O5", "mean": -2.73, "tensor": [[-2.29, 0.31, -0.37], [0.66, -2.95, 0.17], [-0.32, -0.24, -2.94]]}], "infrared_active_frequencies_cm-1": [37, 43, 51, 68, 70, 72, 77, 78, 96, 116, 117, 136, 137, 141, 145, 146, 147, 153, 159, 159, 166, 183, 188, 191, 212, 213, 215, 237, 239, 242, 243, 249, 269, 271, 293, 302, 314, 316, 326, 338, 353, 369, 404, 424, 428, 437, 450, 456, 462, 503, 518, 572, 588, 596, 622, 633, 635, 643, 753, 779, 921], "permittivity_that_each_adds": [5.66, 4.41, 19.0, 5.31, 0.6, 0.06, 1.36, 0.01, 0.44, 1.95, 0.66, 0.02, 0.85, 1.52, 1.09, 0.42, 0.05, 0.1, 1.01, 1.17, 0.18, 7.22, 7.63, 2.59, 0.74, 0.42, 0.45, 0.01, 0.08, 0.58, 0.21, 0.2, 0.27, 0.06, 0.02, 0.0, 0.05, 1.54, 0.05, 0.1, 0.17, 0.21, 0.01, 0.0, 0.01, 0.0, 0.14, 0.01, 0.0, 0.48, 0.01, 0.0, 0.54, 0.51, 0.08, 0.03, 0.01, 0.0, 0.03, 0.0, 0.0], "other_optical_frequencies_cm-1": [53, 75, 79, 105, 128, 132, 190, 216, 247, 259, 286, 310, 375, 438, 446, 460, 553, 579, 638, 922], "highest_polar_longitudinal_frequency_cm-1": 922}, "measured": ["Measured: electronic permittivity 5.3.", "Measured on SrBi2Ta2O9 (Cmc21): refractive index 2.25 (film, at 1064 nm).", "Measured: static permittivity 180 (orthorhombic, ceramic, 298 K, approximate).", "Measured: static permittivity 200.", "Measured: static permittivity 180 (Aurivillius, 298 K, approximate value)."], "structure": {"cell": {"a": 25.135, "b": 5.552, "c": 5.558}, "sites": [["Sr", "4a", 0, 0.2479, 0], ["Bi", "8b", 0.1999, 0.2819, 0.0868], ["Ta", "8b", 0.0833, 0.2521, 0.497], ["O", "4a", 0, 0.2068, 0.4828], ["O", "8b", 0.0675, 0.491, 0.7453], ["O", "8b", 0.0836, 0.0133, 0.2252], ["O", "8b", 0.1567, 0.3169, 0.4772], ["O", "8b", 0.2502, 0.0203, 0.2955]], "relaxed_in": "r²SCAN", "starting_structure": "a measured one from the Crystallography Open Database"}, "ground_state": {"method": "r²SCAN", "program": "dft", "energy_above_hull_meV_per_atom": 0, "magnetic_order": "none"}, "notes_on_the_results": {"notes": ["Of the 70.3 that the ions add to the mean permittivity, 19.0 comes from the vibration at 51 cm⁻¹ (kinetic energy 59% Bi, 25% O and 12% Ta), 7.63 from that at 188 cm⁻¹ (76% O and 11% Ta) and 7.22 from that at 183 cm⁻¹ (55% O, 26% Ta and 15% Sr). The lowest vibration that adds 0.1 or more is at 37 cm⁻¹ (59% Bi and 25% Ta), and adds 5.66. The polar vibrations' mean frequency, weighted by what each adds and taken over inverse squares, is 65 cm⁻¹.", "The lowest optical vibration's kinetic energy is 59% Bi and 25% Ta, and the highest one's 100% O.", "The remaining notes are on the crystal's structure and ground state.", "Without spin–orbit coupling, a wide gap in r²SCAN of an oxide of Bi is typically within about 10% of the measured edge of absorption."]}, "run_times": {"this_property": ["r²SCAN DFPT Γ-point phonons, permittivity and Born charges with their ground state (28 atoms, 48 k-points, 96-point k-mesh for the field's response in a reduced basis): 34 min on 16 vCPUs (AMD EPYC)."]}}